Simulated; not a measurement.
{"formula": "MgPd3O6", "space_group": "Cmmm", "property": "electric field gradients and quadrupole couplings", "method": {"name": "r²SCAN", "program": "dft", "known_error": "In our tests on 74 crystals, 83 quadrupole couplings of various elements lay typically 10% from the measured ones, and within 25% four times in five, though small ones can be far off."}, "notes": ["The gradients are for atoms at rest. Vzz is the tensor's principal value of largest size. A coupling is the size of eQVzz/h, for the isotope's tabulated quadrupole moment Q (Stone, IAEA, INDC(NDS)-0833, 2021). A site's number counts its element's sites in the structure's order."], "caution": "Some of these results are doubtful; see the notes after them.", "values": {"sites": {"Mg": {"Vzz_1e21_V_per_m2": 2.11, "asymmetry": 0.41, "Vzz_axis": "along a", "isotope": "25Mg", "quadrupole_coupling_size_MHz": 10.2, "highest_NQR_line_MHz": 2.95}, "Pd1": {"Vzz_1e21_V_per_m2": null}, "Pd2": {"Vzz_1e21_V_per_m2": null}, "O1": {"Vzz_1e21_V_per_m2": -14.2, "asymmetry": 0.64, "isotope": "17O", "quadrupole_coupling_size_MHz": 8.78, "highest_NQR_line_MHz": 2.47}, "O2": {"Vzz_1e21_V_per_m2": -11.1, "asymmetry": 0.18, "isotope": "17O", "quadrupole_coupling_size_MHz": 6.86, "highest_NQR_line_MHz": 2.04}}}, "structure": {"cell": {"a": 7.088, "b": 9.879, "c": 3.13}, "sites": [["Mg", "2a", 0, 0, 0], ["Pd", "2b", 0.5, 0, 0], ["Pd", "4f", 0.25, 0.25, 0.5], ["O", "4j", 0, 0.1496, 0.5], ["O", "8p", 0.2104, 0.3734, 0]], "relaxed_in": "r²SCAN", "starting_structure": "a calculated one from the Open Quantum Materials Database"}, "ground_state": {"method": "r²SCAN", "program": "dft", "energy_above_hull_meV_per_atom": 0, "magnetic_order": "none"}, "notes_on_the_results": {"notes": ["In 10²¹ V/m², Vzz comes out as −2.72 (asymmetry 0.29) at Pd1 and −2.97 (asymmetry 0.65) at Pd2. That isn't given as a value, since it's what is left of large parts that cancel, on which our codes have disagreed.", "The remaining notes are on the crystal's structure and ground state.", "In r²SCAN, a gap as narrow as this crystal's is often half the real one, or less."]}, "run_times": {"this_property": ["r²SCAN single point with electric field gradients (10 atoms, 360 k-points): 13 s on 4 vCPUs (AMD EPYC)."]}}